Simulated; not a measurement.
{"series": "on hydroxylated α-Al₂O₃(0001), with 5.1 terminal OH and 5.1 bridging OH per nm²: a precursor of Si binds at O–H and loses NMe₂ as HNMe₂", "what_changes": "the rest of the precursor", "about": "These values are gathered from the members' own records, and the series may have further members that aren't given here. A pair of members is compared in the methods that have both. The methods disagree on it if two put it in opposite orders, each by more than any stated margin, and it's otherwise too close to tell if one is within that margin. Signs are counted likewise. A percentage is null where the mean size is within the margin. Agreement between methods doesn't show that they're right.", "quantities": [{"quantity": "the barrier from the lowest earlier minimum on the surface to the saddle, in eV", "methods_and_checks": ["Plane-wave PAW DFT on slabs in the DFT code, with no zero-point terms. A learned potential proposed the structures, r²SCAN+rVV10 converged them, and any other method is a single point on those. This sort of step missed our check against measurements. Against 4 measured apparent activation energies, of silanes with silica's OH and of water with Al–CH₃, with zero-point terms added, r²SCAN+rVV10 was off by 0.27 eV on average (31% of their mean size), and too low in 2. On the same structures the error was 0.26 eV (30%) in HSE06-D3(BJ), 0.28 eV (33%) in rev-vdW-DF2, 0.48 eV (56%) in RPBE. Of 5 differences over 0.3 eV between those cases, r²SCAN+rVV10 had the right sign in 3, and was off by 0.45 eV (55%) on average. One reference was measured in supercritical CO₂, and one is our slope through two measured rates. No barrier of a metal precursor, or on a nitride, was checked. As a rough test of energies, one molecule's ligand exchanges in r²SCAN+rVV10 released this share of a whole cycle's measured heat, which includes the film's condensation: 72% for Al₂O₃. RPBE has no dispersion term, so can put a state that dispersion binds, as it does a large adsorbed molecule, far too high. The methods' agreement is therefore also counted without it."], "members": [{"member": "SiH(NMe₂)₃", "note": "Its own record lists a doubt.", "r²SCAN+rVV10": 1.02, "HSE06-D3(BJ)": 1.03, "rev-vdW-DF2": 0.97, "RPBE": 1.12, "ωB97M-V": 1.09}, {"member": "SiMe₃(NMe₂)", "note": "Its own record lists a doubt. ", "r²SCAN+rVV10": 0.76, "HSE06-D3(BJ)": 0.79, "rev-vdW-DF2": 0.74, "RPBE": 1.13, "ωB97M-V": 0.79}], "agreement": {"margin": 0.03, "all methods but RPBE": {"on_each_member's_sign": {"agree": 2, "disagree": 0}, "on_each_pair's_order": {"agree": 1, "disagree": 0}}, "all methods": {"on_each_member's_sign": {"agree": 2, "disagree": 0}, "on_each_pair's_order": {"agree": 0, "disagree": 0, "too_close_to_tell": 1}}, "HSE06-D3(BJ) against r²SCAN+rVV10": {"on_each_member's_sign": {"agree": 2, "disagree": 0}, "on_each_pair's_order": {"agree": 1, "disagree": 0}, "mean_difference": 0.02, "mean_absolute_difference_as_percent_of_the_mean_size": 2.2, "mean_absolute_difference_in_changes_between_members_as_percent_of_their_mean_size": 7.7}, "rev-vdW-DF2 against r²SCAN+rVV10": {"on_each_member's_sign": {"agree": 2, "disagree": 0}, "on_each_pair's_order": {"agree": 1, "disagree": 0}, "mean_difference": -0.035, "mean_absolute_difference_as_percent_of_the_mean_size": 3.9, "mean_absolute_difference_in_changes_between_members_as_percent_of_their_mean_size": 11.5}, "ωB97M-V against r²SCAN+rVV10": {"on_each_member's_sign": {"agree": 2, "disagree": 0}, "on_each_pair's_order": {"agree": 1, "disagree": 0}, "mean_difference": 0.05, "mean_absolute_difference_as_percent_of_the_mean_size": 5.6, "mean_absolute_difference_in_changes_between_members_as_percent_of_their_mean_size": 15.4}, "RPBE against r²SCAN+rVV10": {"on_each_member's_sign": {"agree": 2, "disagree": 0}, "on_each_pair's_order": {"agree": 0, "disagree": 0, "too_close_to_tell": 1}, "mean_difference": 0.235, "mean_absolute_difference_as_percent_of_the_mean_size": 26.4, "mean_absolute_difference_in_changes_between_members_as_percent_of_their_mean_size": 103.8}}}, {"quantity": "the largest rise on the whole way from the reactants to the products, any desorption included, in eV", "methods_and_checks": ["Plane-wave PAW DFT on slabs in the DFT code, with no zero-point terms. A learned potential proposed the structures, r²SCAN+rVV10 converged them, and any other method is a single point on those. This sort of step missed our check against measurements. Against 4 measured apparent activation energies, of silanes with silica's OH and of water with Al–CH₃, with zero-point terms added, r²SCAN+rVV10 was off by 0.27 eV on average (31% of their mean size), and too low in 2. On the same structures the error was 0.26 eV (30%) in HSE06-D3(BJ), 0.28 eV (33%) in rev-vdW-DF2, 0.48 eV (56%) in RPBE. Of 5 differences over 0.3 eV between those cases, r²SCAN+rVV10 had the right sign in 3, and was off by 0.45 eV (55%) on average. One reference was measured in supercritical CO₂, and one is our slope through two measured rates. No barrier of a metal precursor, or on a nitride, was checked. As a rough test of energies, one molecule's ligand exchanges in r²SCAN+rVV10 released this share of a whole cycle's measured heat, which includes the film's condensation: 72% for Al₂O₃. RPBE has no dispersion term, so can put a state that dispersion binds, as it does a large adsorbed molecule, far too high. The methods' agreement is therefore also counted without it."], "members": [{"member": "SiH(NMe₂)₃", "note": "Its own record lists a doubt.", "r²SCAN+rVV10": 1.02, "HSE06-D3(BJ)": 1.03, "rev-vdW-DF2": 0.97, "RPBE": 1.67, "ωB97M-V": 1.09}, {"member": "SiMe₃(NMe₂)", "note": "Its own record lists a doubt. ", "r²SCAN+rVV10": 0.76, "HSE06-D3(BJ)": 0.79, "rev-vdW-DF2": 0.74, "RPBE": 1.13, "ωB97M-V": 0.79}], "agreement": {"margin": 0.03, "all methods but RPBE": {"on_each_member's_sign": {"agree": 2, "disagree": 0}, "on_each_pair's_order": {"agree": 1, "disagree": 0}}, "all methods": {"on_each_member's_sign": {"agree": 2, "disagree": 0}, "on_each_pair's_order": {"agree": 1, "disagree": 0}}, "HSE06-D3(BJ) against r²SCAN+rVV10": {"on_each_member's_sign": {"agree": 2, "disagree": 0}, "on_each_pair's_order": {"agree": 1, "disagree": 0}, "mean_difference": 0.02, "mean_absolute_difference_as_percent_of_the_mean_size": 2.2, "mean_absolute_difference_in_changes_between_members_as_percent_of_their_mean_size": 7.7}, "rev-vdW-DF2 against r²SCAN+rVV10": {"on_each_member's_sign": {"agree": 2, "disagree": 0}, "on_each_pair's_order": {"agree": 1, "disagree": 0}, "mean_difference": -0.035, "mean_absolute_difference_as_percent_of_the_mean_size": 3.9, "mean_absolute_difference_in_changes_between_members_as_percent_of_their_mean_size": 11.5}, "ωB97M-V against r²SCAN+rVV10": {"on_each_member's_sign": {"agree": 2, "disagree": 0}, "on_each_pair's_order": {"agree": 1, "disagree": 0}, "mean_difference": 0.05, "mean_absolute_difference_as_percent_of_the_mean_size": 5.6, "mean_absolute_difference_in_changes_between_members_as_percent_of_their_mean_size": 15.4}, "RPBE against r²SCAN+rVV10": {"on_each_member's_sign": {"agree": 2, "disagree": 0}, "on_each_pair's_order": {"agree": 1, "disagree": 0}, "mean_difference": 0.51, "mean_absolute_difference_as_percent_of_the_mean_size": 57.3, "mean_absolute_difference_in_changes_between_members_as_percent_of_their_mean_size": 107.7}}}, {"quantity": "the saddle's energy from the gas, in eV", "methods_and_checks": ["Plane-wave PAW DFT on slabs in the DFT code, with no zero-point terms. A learned potential proposed the structures, r²SCAN+rVV10 converged them, and any other method is a single point on those. This sort of step missed our check against measurements. Against 4 measured apparent activation energies, of silanes with silica's OH and of water with Al–CH₃, with zero-point terms added, r²SCAN+rVV10 was off by 0.27 eV on average (31% of their mean size), and too low in 2. On the same structures the error was 0.26 eV (30%) in HSE06-D3(BJ), 0.28 eV (33%) in rev-vdW-DF2, 0.48 eV (56%) in RPBE. Of 5 differences over 0.3 eV between those cases, r²SCAN+rVV10 had the right sign in 3, and was off by 0.45 eV (55%) on average. One reference was measured in supercritical CO₂, and one is our slope through two measured rates. No barrier of a metal precursor, or on a nitride, was checked. As a rough test of energies, one molecule's ligand exchanges in r²SCAN+rVV10 released this share of a whole cycle's measured heat, which includes the film's condensation: 72% for Al₂O₃. RPBE has no dispersion term, so can put a state that dispersion binds, as it does a large adsorbed molecule, far too high. The methods' agreement is therefore also counted without it."], "members": [{"member": "SiH(NMe₂)₃", "note": "Its own record lists a doubt.", "r²SCAN+rVV10": -0.07, "HSE06-D3(BJ)": -0.06, "rev-vdW-DF2": 0.08, "RPBE": 1.67, "ωB97M-V": 0.02}, {"member": "SiMe₃(NMe₂)", "note": "Its own record lists a doubt. ", "r²SCAN+rVV10": 0.06, "HSE06-D3(BJ)": 0.05, "rev-vdW-DF2": 0.09, "RPBE": 1.11, "ωB97M-V": 0.12}], "agreement": {"margin": 0.03, "all methods but RPBE": {"on_each_member's_sign": {"agree": 1, "disagree": 1}, "on_each_pair's_order": {"agree": 0, "disagree": 0, "too_close_to_tell": 1}}, "all methods": {"on_each_member's_sign": {"agree": 1, "disagree": 1}, "on_each_pair's_order": {"agree": 0, "disagree": 1}}, "HSE06-D3(BJ) against r²SCAN+rVV10": {"on_each_member's_sign": {"agree": 2, "disagree": 0}, "on_each_pair's_order": {"agree": 1, "disagree": 0}, "mean_difference": 0.0, "mean_absolute_difference_as_percent_of_the_mean_size": 15.4, "mean_absolute_difference_in_changes_between_members_as_percent_of_their_mean_size": 15.4}, "rev-vdW-DF2 against r²SCAN+rVV10": {"on_each_member's_sign": {"agree": 1, "disagree": 1}, "on_each_pair's_order": {"agree": 0, "disagree": 0, "too_close_to_tell": 1}, "mean_difference": 0.09, "mean_absolute_difference_as_percent_of_the_mean_size": 138.5, "mean_absolute_difference_in_changes_between_members_as_percent_of_their_mean_size": 92.3}, "ωB97M-V against r²SCAN+rVV10": {"on_each_member's_sign": {"agree": 1, "disagree": 0, "too_close_to_tell": 1}, "on_each_pair's_order": {"agree": 1, "disagree": 0}, "mean_difference": 0.075, "mean_absolute_difference_as_percent_of_the_mean_size": 115.4, "mean_absolute_difference_in_changes_between_members_as_percent_of_their_mean_size": 23.1}, "RPBE against r²SCAN+rVV10": {"on_each_member's_sign": {"agree": 1, "disagree": 1}, "on_each_pair's_order": {"agree": 0, "disagree": 1}, "mean_difference": 1.4, "mean_absolute_difference_as_percent_of_the_mean_size": 2146.2, "mean_absolute_difference_in_changes_between_members_as_percent_of_their_mean_size": 530.8}}}, {"quantity": "the adsorption energy, in eV", "methods_and_checks": ["Plane-wave PAW DFT on slabs in the DFT code, with no zero-point terms. A learned potential proposed the structures, r²SCAN+rVV10 converged them, and any other method is a single point on those. This sort of step missed our check against measurements. Against 4 measured apparent activation energies, of silanes with silica's OH and of water with Al–CH₃, with zero-point terms added, r²SCAN+rVV10 was off by 0.27 eV on average (31% of their mean size), and too low in 2. On the same structures the error was 0.26 eV (30%) in HSE06-D3(BJ), 0.28 eV (33%) in rev-vdW-DF2, 0.48 eV (56%) in RPBE. Of 5 differences over 0.3 eV between those cases, r²SCAN+rVV10 had the right sign in 3, and was off by 0.45 eV (55%) on average. One reference was measured in supercritical CO₂, and one is our slope through two measured rates. No barrier of a metal precursor, or on a nitride, was checked. As a rough test of energies, one molecule's ligand exchanges in r²SCAN+rVV10 released this share of a whole cycle's measured heat, which includes the film's condensation: 72% for Al₂O₃. RPBE has no dispersion term, so can put a state that dispersion binds, as it does a large adsorbed molecule, far too high. The methods' agreement is therefore also counted without it."], "members": [{"member": "SiH(NMe₂)₃", "note": "Its own record lists a doubt.", "r²SCAN+rVV10": -1.1, "HSE06-D3(BJ)": -1.09, "rev-vdW-DF2": -0.89, "RPBE": 0.55, "ωB97M-V": -1.07}, {"member": "SiMe₃(NMe₂)", "note": "Its own record lists a doubt. ", "r²SCAN+rVV10": -0.7, "HSE06-D3(BJ)": -0.75, "rev-vdW-DF2": -0.65, "RPBE": -0.03, "ωB97M-V": -0.67}], "agreement": {"margin": 0.03, "all methods but RPBE": {"on_each_member's_sign": {"agree": 2, "disagree": 0}, "on_each_pair's_order": {"agree": 1, "disagree": 0}}, "all methods": {"on_each_member's_sign": {"agree": 0, "disagree": 1, "too_close_to_tell": 1}, "on_each_pair's_order": {"agree": 0, "disagree": 1}}, "HSE06-D3(BJ) against r²SCAN+rVV10": {"on_each_member's_sign": {"agree": 2, "disagree": 0}, "on_each_pair's_order": {"agree": 1, "disagree": 0}, "mean_difference": -0.02, "mean_absolute_difference_as_percent_of_the_mean_size": 3.3, "mean_absolute_difference_in_changes_between_members_as_percent_of_their_mean_size": 15.0}, "rev-vdW-DF2 against r²SCAN+rVV10": {"on_each_member's_sign": {"agree": 2, "disagree": 0}, "on_each_pair's_order": {"agree": 1, "disagree": 0}, "mean_difference": 0.13, "mean_absolute_difference_as_percent_of_the_mean_size": 14.4, "mean_absolute_difference_in_changes_between_members_as_percent_of_their_mean_size": 40.0}, "ωB97M-V against r²SCAN+rVV10": {"on_each_member's_sign": {"agree": 2, "disagree": 0}, "on_each_pair's_order": {"agree": 1, "disagree": 0}, "mean_difference": 0.03, "mean_absolute_difference_as_percent_of_the_mean_size": 3.3, "mean_absolute_difference_in_changes_between_members_as_percent_of_their_mean_size": 0.0}, "RPBE against r²SCAN+rVV10": {"on_each_member's_sign": {"agree": 0, "disagree": 1, "too_close_to_tell": 1}, "on_each_pair's_order": {"agree": 0, "disagree": 1}, "mean_difference": 1.16, "mean_absolute_difference_as_percent_of_the_mean_size": 128.9, "mean_absolute_difference_in_changes_between_members_as_percent_of_their_mean_size": 245.0}}}, {"quantity": "the reaction energy, in eV", "methods_and_checks": ["Plane-wave PAW DFT on slabs in the DFT code, with no zero-point terms. A learned potential proposed the structures, r²SCAN+rVV10 converged them, and any other method is a single point on those. This sort of step missed our check against measurements. Against 4 measured apparent activation energies, of silanes with silica's OH and of water with Al–CH₃, with zero-point terms added, r²SCAN+rVV10 was off by 0.27 eV on average (31% of their mean size), and too low in 2. On the same structures the error was 0.26 eV (30%) in HSE06-D3(BJ), 0.28 eV (33%) in rev-vdW-DF2, 0.48 eV (56%) in RPBE. Of 5 differences over 0.3 eV between those cases, r²SCAN+rVV10 had the right sign in 3, and was off by 0.45 eV (55%) on average. One reference was measured in supercritical CO₂, and one is our slope through two measured rates. No barrier of a metal precursor, or on a nitride, was checked. As a rough test of energies, one molecule's ligand exchanges in r²SCAN+rVV10 released this share of a whole cycle's measured heat, which includes the film's condensation: 72% for Al₂O₃. RPBE has no dispersion term, so can put a state that dispersion binds, as it does a large adsorbed molecule, far too high. The methods' agreement is therefore also counted without it."], "members": [{"member": "SiH(NMe₂)₃", "note": "Its own record lists a doubt. In RPBE another of its products lies lower.", "r²SCAN+rVV10": -1.28, "HSE06-D3(BJ)": -1.34, "rev-vdW-DF2": -1.13, "RPBE": -0.27, "ωB97M-V": -1.26}, {"member": "SiMe₃(NMe₂)", "note": "Its own record lists a doubt. ", "r²SCAN+rVV10": -0.99, "HSE06-D3(BJ)": -1.06, "rev-vdW-DF2": -0.87, "RPBE": -0.55, "ωB97M-V": -0.99}], "agreement": {"margin": 0.03, "all methods but RPBE": {"on_each_member's_sign": {"agree": 2, "disagree": 0}, "on_each_pair's_order": {"agree": 1, "disagree": 0}}, "all methods": {"on_each_member's_sign": {"agree": 2, "disagree": 0}, "on_each_pair's_order": {"agree": 0, "disagree": 1}}, "HSE06-D3(BJ) against r²SCAN+rVV10": {"on_each_member's_sign": {"agree": 2, "disagree": 0}, "on_each_pair's_order": {"agree": 1, "disagree": 0}, "mean_difference": -0.065, "mean_absolute_difference_as_percent_of_the_mean_size": 5.7, "mean_absolute_difference_in_changes_between_members_as_percent_of_their_mean_size": 3.4}, "rev-vdW-DF2 against r²SCAN+rVV10": {"on_each_member's_sign": {"agree": 2, "disagree": 0}, "on_each_pair's_order": {"agree": 1, "disagree": 0}, "mean_difference": 0.135, "mean_absolute_difference_as_percent_of_the_mean_size": 11.9, "mean_absolute_difference_in_changes_between_members_as_percent_of_their_mean_size": 10.3}, "ωB97M-V against r²SCAN+rVV10": {"on_each_member's_sign": {"agree": 2, "disagree": 0}, "on_each_pair's_order": {"agree": 1, "disagree": 0}, "mean_difference": 0.01, "mean_absolute_difference_as_percent_of_the_mean_size": 0.9, "mean_absolute_difference_in_changes_between_members_as_percent_of_their_mean_size": 6.9}, "RPBE against r²SCAN+rVV10": {"on_each_member's_sign": {"agree": 2, "disagree": 0}, "on_each_pair's_order": {"agree": 0, "disagree": 1}, "mean_difference": 0.725, "mean_absolute_difference_as_percent_of_the_mean_size": 63.9, "mean_absolute_difference_in_changes_between_members_as_percent_of_their_mean_size": 196.6}}}]}